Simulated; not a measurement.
{"formula": "La2SiO5", "space_group": "C2/c", "property": "Seebeck coefficient against doping and temperature", "of": {"carriers": "holes"}, "method": {"name": "Boltzmann equation at a constant relaxation time, on HSE06's bands with spin–orbit coupling, as our own script fitted them to its levels and r²SCAN's", "program": "The DFT code and BoltzTraP2 26.3.1", "known_error": "In our only tests with gaps over 1 eV in r²SCAN, on three oxides and TiCoSb, whose gaps reach 2.2 eV, it fell short of all 14 measured coefficients, typically by a third. Our checks add no k-points between the lines that a note describes, so a value can occasionally be off by several times what they show, above all where many bands cross near an edge, as in a supercell."}, "notes": ["Each mass is that of one parabolic band with as many holes and the same conductivity or Seebeck coefficient.", "The values without an axis are for grains of all orientations side by side. In so low a symmetry the axes are the conductivity's principal ones, which are found anew at each doping and temperature.", "While one sign of carrier conducts, the coefficient depends on how the relaxation time changes with energy, and not on its length. The second set of values has scattering in proportion to the density of states, which in doped crystals missed measurements by more, nearly always falling short, and sometimes had the wrong sign.", "The highest power factor is sought among the dopings of 10¹⁷ to 10²¹ per cm³ that give the coefficient the carriers' own sign, and leave the Fermi level within 0.5 eV of the gap.", "Doping only moves the Fermi level in the static crystal's bands, which is crude at 10²¹ per cm³. Phonon drag and polarons are left out, and whether the crystal can be so doped or so heated isn't calculated.", "The remaining notes are on the crystal's structure and ground state.", "The gap in r²SCAN is typically 20 to 30% too narrow, by our tests."], "caution": "The crystal's structure or ground state is in some doubt; see the notes after the results.", "structure": {"cell": {"a": 11.433, "b": 11.853, "c": 11.655, "beta": 98.8}, "sites": [["La", "8f", 0.0253, 0.1383, 0.4294], ["La", "8f", 0.1411, 0.3571, 0.9302], ["La", "8f", 0.1915, 0.3327, 0.2575], ["Si", "4e", 0, 0.8725, 0.25], ["Si", "8f", 0.1683, 0.4023, 0.5595], ["O", "4e", 0, 0.248, 0.25], ["O", "8f", 0.0217, 0.0514, 0.637], ["O", "8f", 0.0595, 0.3123, 0.5389], ["O", "8f", 0.1155, 0.2077, 0.7898], ["O", "8f", 0.1293, 0.4818, 0.1197], ["O", "8f", 0.1659, 0.22, 0.0767], ["O", "8f", 0.2047, 0.4439, 0.4344], ["O", "8f", 0.2159, 0.1567, 0.3661]], "relaxed_in": "r²SCAN", "starting_structure": "a calculated one from the Materials Project"}, "values": {"net_doping_per_cm3": [1e+18, 1e+19, 1e+20, 1e+21], "seebeck_coefficient_microvolt_per_K": {"300 K": [639, 441, 248, 76], "600 K": [708, 510, 312, 116], "900 K": [746, 547, 349, 151]}, "seebeck_coefficient_with_scattering_by_density_of_states_microvolt_per_K": {"300 K": [585, 388, 197, 48], "600 K": [667, 469, 272, 81], "900 K": [711, 513, 314, 116]}, "seebeck_coefficient_by_axis_microvolt_per_K": {"best conducting": {"300 K": [641, 444, 250, 76], "600 K": [706, 508, 310, 111], "900 K": [740, 542, 343, 143]}, "second": {"300 K": [641, 443, 250, null], "600 K": [722, 523, 326, 136], "900 K": [767, 568, 370, 176]}, "third": {"300 K": [618, 420, 226, 58], "600 K": [697, 498, 302, 117], "900 K": [755, 557, 360, 172]}}, "conductivity_over_relaxation_time_1e18_per_ohm_m_s": {"300 K": [0.012, 0.12, 1.2, 9.7], "600 K": [0.0086, 0.086, 0.84, 6.7], "900 K": [0.0055, 0.055, 0.54, 4.4]}, "conductivity_over_relaxation_time_by_axis_1e18_per_ohm_m_s": {"best conducting": {"300 K": [0.027, 0.27, 2.7, 23], "600 K": [0.02, 0.2, 1.9, 15], "900 K": [0.013, 0.13, 1.2, 9.9]}, "second": {"300 K": [0.0052, 0.052, 0.5, null], "600 K": [0.0039, 0.039, 0.39, 3.3], "900 K": [0.0028, 0.027, 0.27, 2.3]}, "third": {"300 K": [0.0032, 0.032, 0.3, 1.9], "600 K": [0.002, 0.02, 0.19, 1.4], "900 K": [0.0013, 0.013, 0.12, 1.0]}}, "fermi_level_below_the_valence_band_top_eV": {"300 K": [-0.13, -0.07, 0.0, 0.1], "600 K": [-0.32, -0.2, -0.08, 0.07], "900 K": [-0.54, -0.36, -0.18, 0.01]}, "conductivity_mass_in_electron_masses": {"300 K": [2.4, 2.4, 2.4, 2.9], "600 K": [3.3, 3.3, 3.4, 4.2], "900 K": [5.1, 5.1, 5.2, 6.4]}, "seebeck_mass_in_electron_masses": {"300 K": [3.1, 3.1, 3.1, 2.6], "600 K": [2.6, 2.6, 2.6, 2.2], "900 K": [2.4, 2.4, 2.3, 2.1]}, "highest_power_factor_over_relaxation_time_1e10_W_per_m_K2_s": {"300 K": 8.9, "600 K": 12, "900 K": 11}, "doping_at_that_power_factor_per_cm3": {"300 K": 3e+20, "600 K": 4e+20, "900 K": 6e+20}, "seebeck_coefficient_at_that_power_factor_microvolt_per_K": {"300 K": 156, "600 K": 191, "900 K": 197}, "gap_of_these_bands_eV": 5.56}, "ground_state": {"method": "r²SCAN", "program": "dft", "energy_above_hull_meV_per_atom": 76, "magnetic_order": "none"}, "notes_on_the_results": {"notes": ["The bands are r²SCAN's, corrected by a fit to HSE06's own levels at 34 k-points. Near the edges the fit misses a point that is left out of it by about 4 meV, on average.", "The bands have a gap of 5.56 eV, against a gap of 4.50 eV in r²SCAN with spin–orbit coupling. HSE06 places f bands only roughly, so these results would be unreliable if the narrow f bands of La lay near a band edge, which this calculation doesn't tell.", "Within 0.3 eV of their top, the valence bands have maxima at Γ (one valley), at the zone-boundary point k = (1, 0, −0.5) (one valley, 0.21 eV lower), at Γ (one valley, 0.22 eV lower), at the zone-boundary point k = (1, 0, −0.5) (one valley, 0.24 eV lower) and further off at other points. Here k is in the reciprocal axes of the conventional cell. Valleys with a barrier of under 15 meV between them count as one. Where two bands cross, the interpolation can make the crossing look like a valley.", "The sums count the calculated bands' states within 1.2 eV of the band edges, with BoltzTraP2's limit on the Fermi function's argument (fd._FD_XMAX) set to 60. For the second set, our script finds the mean squared velocity at each energy in bins of 0.005 meV, on up to eight randomly shifted k-meshes.", "BoltzTraP2 interpolated the bands from 303 k-points that symmetry leaves distinct, and misses further points near the edges by about 1 meV. The crystal's lattice planes lie up to 11.5 Å apart, so each k-point near a band edge was put on a line of 12 across the zone, at right angles to those planes. As a check, the sums were repeated with lines of half as many, and with a Fourier series that is smoother from one line to the next, each time with other random shifts. That changes the given tables of Seebeck coefficients and conductivities by 5% or less, with a coefficient's size taken as at least 86 μV/K and at most 500. Any that it changes by over 5%, or doesn't give, is null, as is an axis's coefficient wherever its conductivity is. So is any mass or power factor that rests on one, or itself changes by over 10%, or whose best doping isn't settled.", "The remaining notes are on the crystal's structure and ground state.", "The crystal lies 76 meV per atom above another structure of this formula, one from the Materials Project in space group P2_1/c."]}, "run_times": {"this_property": ["r²SCAN+SOC single point with band energies, 7 runs (48 atoms, 16 k-points): from 75 s (bands at 5 k-points) to 4.8 min (bands at 34 k-points) on 16 vCPUs (Intel Xeon), summing to 20 min.", "Gaussian-process model of a hybrid's correction to the bands, 3 runs: 1 to 2 s each on 4 vCPUs (AMD EPYC), summing to 4 s.", "HSE06+SOC single point with band energies, 5 runs (48 atoms, 9 k-points, bands at 6 k-points, light settings): 21 to 36 min each on 8 vCPUs (Intel Xeon), summing to 2.3 h.", "r²SCAN+SOC single point with band energies, 5 runs (48 atoms, 16 k-points, bands at 39 k-points): 3.6 to 8.2 min each on 16 vCPUs (Intel Xeon), summing to 31 min.", "BoltzTraP2, band interpolation and Boltzmann transport, 3 runs (48 atoms, 38 bands): from 18 s (303 irreducible k-points) to 29 s (168 irreducible k-points) on 4 vCPUs (AMD EPYC), summing to 70 s.", "BoltzTraP2, band interpolation and search for valleys (48 atoms, 38 bands, 114 irreducible k-points): 3 s on 4 vCPUs (AMD EPYC).", "Together these used 32 vCPU-hours."]}}